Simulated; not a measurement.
{"formula": "Fe2GaO2(BO3)", "space_group": "Pbam", "property": "a calculation that gave no result", "of": {"calculation": "magnetocrystalline anisotropy", "settings": {"functional": "r2SCAN", "self-consistent": false}}, "method": {"name": "magnetocrystalline anisotropy, for the crystal as relaxed in r²SCAN+U (U = 2.5 eV on Fe)", "program": "dft"}, "notes": ["The remaining notes are on the crystal's structure and ground state.", "In our tests on oxides, the gap in r²SCAN with a U missed measured ones by 0.5 eV on average, and was about as often too wide as too narrow.", "r²SCAN+U can choose the wrong magnetic order, or give one to a crystal that really has none."], "caution": "The crystal's structure or ground state is in some doubt; see the notes after the results.", "structure": {"cell": {"a": 9.603, "b": 12.275, "c": 3.01}, "sites": [["Fe", "2a", 0, 0, 0], ["Fe", "2d", 0, 0.5, 0.5], ["Fe", "4g", -0.0061, 0.2741, 0], ["Ga", "4h", 0.2409, 0.1165, 0.5], ["B", "4h", 0.2385, 0.8643, 0.5], ["O", "4g", 0.1105, 0.1416, 0], ["O", "4g", 0.1262, 0.5858, 0], ["O", "4h", 0.1188, 0.3633, 0.5], ["O", "4h", 0.1629, 0.9604, 0.5], ["O", "4h", 0.1681, 0.7662, 0.5]], "relaxed_in": "r²SCAN+U (U = 2.5 eV on Fe)", "starting_structure": "a calculated one from the Materials Project"}, "ground_state": {"method": "r²SCAN+U", "program": "dft", "energy_above_hull_meV_per_atom": 0, "magnetic_order": "ferrimagnetic", "kind_of_order_is_decided_in_this_method": false}, "notes_on_the_results": {"notes": ["The anisotropy is not settled, since the spins' response to spin–orbit coupling comes out unstable. An unstable response may be the method's fault, or the calculated collinear order may be no minimum.", "The remaining notes are on the crystal's structure and ground state.", "The lowest calculated mixture of competing phases rests on the fitted energy of Fe, with which that metal's compounds are usually off by 0.1 eV for each of its atoms, and seldom by over 0.3. Alloys and other metal-rich compounds of Fe are left out in r²SCAN+U, and one of them might lower the mixture.", "The magnetic order is undecided, since the lowest states are too close to rank with confidence.", "The gap depends on the order: in r²SCAN+U and on the same k-points, another state, with opposed spins and no net moment, has a gap that is 0.06 eV wider."]}, "run_times": {"this_calculation": ["r²SCAN single point with force-theorem magnetic anisotropy, stopped by an error, 3 runs (36 atoms, 32 k-points, spin-polarised): 4.2 to 6.5 min each on 16 vCPUs (AMD EPYC), summing to 17 min."]}}